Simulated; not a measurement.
{"formula": "TiRh5Ga2", "space_group": "I4/mmm", "property": "plasma frequency and Fermi velocity", "method": {"name": "r²SCAN", "program": "The DFT code and BoltzTraP2 26.3.1", "known_error": "In our tests on 28 metals, its plasma frequencies missed the measured ones by 13% in the median and were mostly too high, most of all in the magnets Fe and FeSn, at 1.7 and 2.6 times the measured."}, "notes": ["BoltzTraP2 interpolated the bands from 1183 irreducible k-points. The sums over the Fermi surface are at 300 K, without spin–orbit coupling. The plasma frequency is Drude's, unscreened. All electrons are taken to have one mean free path λ, which isn't calculated. Correlations that make electrons heavier are left out."], "structure": {"cell": {"a": 4.014, "c": 13.695}, "sites": [["Ti", "2a", 0, 0, 0], ["Rh", "2b", 0, 0, 0.5], ["Rh", "8g", 0, 0.5, 0.1333], ["Ga", "4e", 0, 0, 0.2501]], "relaxed_in": "r²SCAN", "starting_structure": "a calculated one from the Alexandria database"}, "values": {"plasma_frequency_eV": 3.04, "rms_fermi_velocity_1e5_m_per_s": 2.65, "resistivity_times_mean_free_path_1e-16_ohm_m2": 17.3, "lowest_plasma_frequency_eV": 2.46, "highest_plasma_frequency_eV": 3.29, "resistivity_times_mean_free_path_along_best_axis_1e-16_ohm_m2": 14.8, "resistivity_times_mean_free_path_along_worst_axis_1e-16_ohm_m2": 26.3}, "ground_state": {"method": "r²SCAN", "program": "dft", "energy_above_hull_meV_per_atom": 31, "magnetic_order": "none"}, "notes_on_the_results": {"notes": ["The plasma frequency is 3.29 eV in the ab plane and 2.46 along c, with a root mean square of 3.04. On their own k-mesh, these sums have 0.69 states per eV and atom at the Fermi level.", "The resistivity times λ is 14.8 × 10⁻¹⁶ Ω m² in the ab plane and 26.3 along c, with a harmonic mean of 17.3."]}, "run_times": {"this_property": ["r²SCAN single point with band energies, 2 runs (8 atoms, 400 k-points): 12 s (bands at 87 k-points) and 19 s (bands at 180 k-points) on 4 vCPUs (AMD EPYC).", "r²SCAN single point with band energies, 6 runs (8 atoms, 400 k-points): from 10 s (bands at 320 k-points) to 13 s (bands at 592 k-points) on 16 vCPUs (AMD EPYC), summing to 70 s.", "BoltzTraP2, band interpolation and Boltzmann transport, 4 runs (8 atoms, 7 bands): from 4 s (87 irreducible k-points) to 17 s (1,183 irreducible k-points) on 4 vCPUs (AMD EPYC), summing to 33 s.", "Together these used 23 vCPU-minutes."]}}